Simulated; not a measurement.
{"formula": "Na7Fe3O8", "space_group": "P-1", "property": "magnetic ordering temperature, exchange couplings and magnons", "method": {"name": "r²SCAN linear response, with a classical Monte Carlo", "program": "The DFT code and UppASD 6.0.2", "known_error": "On insulators it came within a fifth of the measured ordering temperature for 10 of 16 in our first test, but within a quarter for only 3 of 11 in a second, where it gave 0.5 to 5 times the measured one."}, "notes": ["The spins are turned slightly, with all the electrons free to relax, and the energy is mapped on E = −Σ J e·e over pairs of unit vectors, so a positive J favours parallel spins.", "The magnons are from linear spin-wave theory without anisotropy.", "The response is on a k-mesh of 24 points, with 732 empty bands and a smearing of 0.05 eV.", "The response leaves out the U with which the crystal was relaxed.", "The Curie–Weiss temperature is much rougher than an ordering temperature, and can have the wrong sign where couplings compete.", "A coupling's neighbours are the number of such pairs that an atom of its first site has, on average.", "With the same couplings, quantum spins S would have mean-field and Curie–Weiss temperatures (S + 1)/S times as large as these classical ones.", "For Cr, Mn, Fe and Ni, r²SCAN's couplings are about 1.1 to 1.7 times too strong (judging by Alaei et al., arXiv:2504.15764). Classical spins order too low, which partly hides that in the temperature.", "An element's sites are numbered as they come in the structure.", "The remaining notes are on the crystal's structure and ground state.", "In our tests on oxides, the gap in r²SCAN with a U missed measured ones by 0.5 eV on average, and was about as often too wide as too narrow.", "r²SCAN+U can choose the wrong magnetic order, or give one to a crystal that really has none."], "caution": "Some of these results are doubtful; see the notes after them.", "structure": {"cell": {"a": 5.92, "b": 8.257, "c": 11.312, "alpha": 68.72, "beta": 78.6, "gamma": 70.65}, "sites": [["Na", "2i", 0.0037, 0.4377, 0.2811], ["Na", "2i", 0.0431, 0.9361, 0.7776], ["Na", "2i", 0.122, 0.6414, 0.4343], ["Na", "2i", 0.1923, 0.1367, 0.9541], ["Na", "2i", 0.2226, 0.0681, 0.4719], ["Na", "2i", 0.2304, 0.5458, 0.9508], ["Na", "2i", 0.3724, 0.2208, 0.6652], ["Fe", "2i", 0.3148, 0.7393, 0.1481], ["Fe", "2i", 0.4416, 0.154, 0.153], ["Fe", "2i", 0.4553, 0.6887, 0.6384], ["O", "2i", 0.009, 0.7517, 0.2279], ["O", "2i", 0.1427, 0.3105, 0.1153], ["O", "2i", 0.1745, 0.782, 0.5592], ["O", "2i", 0.2614, 0.3442, 0.4645], ["O", "2i", 0.2974, 0.7952, 0.9702], ["O", "2i", 0.4049, 0.9333, 0.1572], ["O", "2i", 0.4424, 0.4699, 0.7759], ["O", "2i", 0.4513, 0.8917, 0.6892]], "relaxed_in": "r²SCAN+U (U = 2.5 eV on Fe)", "starting_structure": "a measured one from the Crystallography Open Database"}, "values": {"neel_temperature_K": null, "mean_field_temperature_K": 890, "curie_weiss_temperature_K": -837, "model_keeps_the_order": true, "magnon_bandwidth_meV": 108, "fastest_magnon_speed_km_per_s": 31, "slowest_magnon_speed_km_per_s": 5.6, "mean_spins_with_what_they_induce_μB": {"Fe1": 4.71, "Fe2": 4.72, "Fe3": 4.82}, "chief_couplings": [{"pair": "Fe2–Fe3", "distance_Å": 3.31, "neighbours": 1, "spins": "opposed", "J_meV": -64.7}, {"pair": "Fe1–Fe2", "distance_Å": 3.34, "neighbours": 1, "spins": "opposed", "J_meV": -70.9}, {"pair": "Fe1–Fe2", "distance_Å": 3.76, "neighbours": 1, "spins": "opposed", "J_meV": -109.0}, {"pair": "Fe1–Fe3", "distance_Å": 3.48, "neighbours": 1, "spins": "opposed", "J_meV": -80.8}, {"pair": "Fe1–Fe3", "distance_Å": 6.74, "neighbours": 1, "spins": "opposed", "J_meV": -0.41}, {"pair": "Fe3–Fe3", "distance_Å": 5.92, "neighbours": 2, "spins": "opposed", "J_meV": -1.1}]}, "ground_state": {"method": "r²SCAN+U", "program": "dft", "energy_above_hull_meV_per_atom": 1, "magnetic_order": "antiferromagnetic"}, "notes_on_the_results": {"notes": ["In this calculation it is an insulator. The moments on O1 (0.24 μB), O2 (0.24 μB), O3 (0.23 μB) and O4 (0.24 μB) count as induced, and not as spins.", "All of one atom's couplings add up to: Fe1 +264, Fe2 +248, Fe3 +151 meV. In such a sum each counts as positive where it favours this order. The model fades them out between 7 and 14 Å, and each sum is of the faded ones, though the chief couplings are given whole. In the model, parallel spins lie 219 meV per spin above this order, with the structure held.", "In the model this order is stable against every small turn, so no spiral, canting or other order lies lower.", "In a classical Monte Carlo (UppASD) it orders at 177 K, against 890 K in mean field. Many other orders have almost the same energy, and the order in which the simulated sample began may only be frozen in, so the Monte Carlo's figure is an upper bound."]}, "run_times": {"this_property": ["r²SCAN single point (72 atoms, 18 k-points, spin-polarised, light settings): 25 s on 16 vCPUs (AMD EPYC).", "r²SCAN single point with exchange couplings (72 atoms, 24 k-points, spin-polarised): 63 min on 32 vCPUs (Intel Xeon).", "UppASD, classical Heisenberg Monte Carlo temperature scan with the model's ground state and spin waves (12 spins and 850 couplings per cell, supercells of some thousands of spins): 21 s on 16 vCPUs (Intel Xeon).", "Together these used 34 vCPU-hours."]}}